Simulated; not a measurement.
{"formula": "CaSn4Te5", "space_group": "I4/mmm", "property": "electric field gradients and quadrupole couplings", "method": {"name": "r²SCAN+rVV10", "program": "dft", "known_error": "In our tests on 74 crystals, 83 quadrupole couplings of various elements lay typically 10% from the measured ones, and within 25% four times in five, though small ones can be far off."}, "notes": ["The gradients are for atoms at rest. Vzz is the tensor's principal value of largest size. A coupling is the size of eQVzz/h, for the isotope's tabulated quadrupole moment Q (Stone, IAEA, INDC(NDS)-0833, 2021). A site's number counts its element's sites in the structure's order.", "Spin–orbit coupling is left out, which can move the gradients at and beside Sn and Te. In our tests it moved some heavy elements' by next to nothing, and Bi's in Bi₂Se₃ by over half.", "The remaining notes are on the crystal's structure and ground state.", "The ground state's two gaps alone don't show whether spin–orbit coupling has inverted the bands.", "With spin–orbit coupling a gap in r²SCAN+rVV10 is usually too narrow, unless the bands are inverted, so it needn't be nearer the real one than the gap without."], "caution": "The crystal's structure or ground state is in some doubt; see the notes after the results.", "values": {"sites": {"Ca": {"Vzz_1e21_V_per_m2": 0.34, "asymmetry": 0.0, "Vzz_axis": "along c (towards a neighbouring Te)", "isotope": "43Ca", "quadrupole_coupling_size_MHz": 0.332, "highest_NQR_line_MHz": 0.071}, "Sn1": {"Vzz_1e21_V_per_m2": 2.67, "asymmetry": 0.0}, "Sn2": {"Vzz_1e21_V_per_m2": 1.71, "asymmetry": 0.0}, "Te1": {"Vzz_1e21_V_per_m2": 26.3, "asymmetry": 0.0}, "Te2": {"Vzz_1e21_V_per_m2": -14.2, "asymmetry": 0.0}, "Te3": {"Vzz_1e21_V_per_m2": -1.52, "asymmetry": 0.0}}}, "structure": {"cell": {"a": 4.479, "c": 31.822}, "sites": [["Ca", "2a", 0, 0, 0], ["Sn", "4e", 0, 0, 0.2007], ["Sn", "4e", 0, 0, 0.3997], ["Te", "2b", 0, 0, 0.5], ["Te", "4e", 0, 0, 0.1003], ["Te", "4e", 0, 0, 0.3]], "relaxed_in": "r²SCAN+rVV10", "starting_structure": "a calculated one, made by putting other elements into a structure from the Materials Project or the Crystallography Open Database and relaxing it with the learned potential PET-OMat"}, "ground_state": {"method": "r²SCAN+rVV10", "program": "dft", "energy_above_hull_meV_per_atom": 10, "magnetic_order": "none"}, "notes_on_the_results": {"notes": ["The remaining notes are on the crystal's structure and ground state.", "In r²SCAN+rVV10, a gap as narrow as this crystal's is often half the real one, or less."]}, "run_times": {"this_property": ["r²SCAN+rVV10 single point with electric field gradients (10 atoms, 144 k-points): 23 s on 4 vCPUs (AMD EPYC)."]}}